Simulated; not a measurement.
{"formula": "K2SnCl4", "space_group": "Cmmm", "property": "relaxed structure and formation energy", "method": {"name": "r²SCAN+rVV10", "program": "dft"}, "notes": ["A learned potential took the relaxation's first steps, and DFT finished it. No distortion of lower symmetry was looked for, except any that an order of spins or orbitals brings, so the crystal may be unstable against one.", "The values with spin–orbit coupling rest on a further run, with no atom moved. All the others leave it out.", "The hull is built from a list of measured and predicted phases of these elements, in the same method. Most of those were relaxed by a learned potential and then loosely by DFT, which in a few left the potential's cell as it was.", "A label such as Cl1 counts that element's sites, in the structure's order.", "The formation energy is relative to bcc K, grey Sn and Cl₂ molecules.", "The gap of a halide in r²SCAN+rVV10 is typically 25 to 35% too narrow, by our tests."], "values": {"formation_energy_eV_per_atom": -1.799, "energy_above_hull_meV_per_atom": 48, "cohesive_energy_eV_per_atom": 3.31, "band_gap_eV": 3.12, "gap_is_direct": false, "least_direct_gap_eV": 3.52, "density_g_per_cm3": 2.37, "volume_Å3_per_atom": 33.94, "magnetic_order": "none", "formation_energy_with_spin_orbit_eV_per_atom": -1.794, "band_gap_with_spin_orbit_eV": 3.08, "least_direct_gap_with_spin_orbit_eV": 3.48, "dimensions_of_bonding": 3, "is_polar": false, "nearest_neighbours_Å": {"Sn–Cl": 2.83, "K–Cl": 3.11}, "neighbours": {"K": "6 Cl (4 at 3.11 and 2 at 3.12 Å) [KCl₆ octahedron, angles 81 to 99°]", "Sn": "6 Cl (2 at 2.83 and 4 at 2.87 Å) [SnCl₆ octahedron, angles 84 to 96°]", "Cl1": "2 Sn at 2.87 Å and 2 K at 3.12 Å", "Cl2": "1 Sn at 2.83 Å and 4 K at 3.11 Å"}, "lowest_mixture_of_other_formulas": [{"formula": "KSn2Cl5", "space_group": "I4/mcm", "share_of_atoms": 0.571, "formation_energy_eV_per_atom": -1.514, "structure_is_from": "the Materials Project"}, {"formula": "KCl", "space_group": "Fm-3m", "share_of_atoms": 0.429, "formation_energy_eV_per_atom": -2.288, "structure_is_from": "the Materials Project"}], "energy_above_that_mixture_meV_per_atom": 47}, "structure": {"cell": {"a": 8.923, "b": 12.428, "c": 4.285}, "sites": [["K", "4e", 0.25, 0.25, 0], ["Sn", "2c", 0.5, 0, 0.5], ["Cl", "4g", 0.2855, 0, 0], ["Cl", "4j", 0, 0.2723, 0.5]], "relaxed_in": "r²SCAN+rVV10", "before_relaxation": {"source": "a calculated one from the Alexandria database", "space_group": "Cmmm", "cell": {"a": 9.167, "b": 12.691, "c": 4.372}, "sites": [["K", "4e", 0.25, 0.25, 0], ["Sn", "2c", 0.5, 0, 0.5], ["Cl", "4g", 0.2914, 0, 0], ["Cl", "4j", 0, 0.2748, 0.5]]}}, "notes_on_the_results": {"notes": ["Through its 6 Cl, Sn shares edges with 2 Sn. That count leaves out K.", "The crystal lies 48 meV per atom above another structure of this formula, one built by analogy with a form of K₂SrCl₄, in space group Cc. That structure has a formation energy of −1.847 eV per atom and 28.6 Å³ per atom, and is listed with 14 atoms in its primitive cell. On its own mesh of k-points, that structure's gap is 4.3 eV in r²SCAN+rVV10.", "The relaxed crystal is itself among the listed phases, one from Alexandria.", "No moments survive from a start with parallel spins.", "The band gap is indirect, from the zone-boundary point k = (0, 0, 0.5) to the zone-boundary point k = (0.5, 0.5, 0). The least direct gap lies at the zone-boundary point k = (0.5, 0.5, 0). Here k is in the reciprocal axes of the conventional cell."], "on_the_method": {"known_error": "On compounds with a large volume per atom in our tests, it missed measured formation enthalpies by 0.06 eV per atom and volumes by 1.7% on average. Its competing phases and elements may have used any of our builds. Put on one zero, their energies agreed within 0.13 meV per atom in nine of ten, but about one magnetic run in fifty ended in another state."}}, "run_times": {"relaxation_and_ground_state": ["The learned potential PET-MAD, first guess at the structure, which DFT may not use (7 atoms): 14 s on 4 vCPUs (AMD EPYC).", "r²SCAN+rVV10 single point, 3 runs (7 atoms): from 8 s (32 k-points) to 20 s (150 k-points) on 4 vCPUs (Intel Xeon), summing to 46 s.", "r²SCAN+rVV10 relaxation (7 atoms, 40 k-points, 6 steps): 24 s on 4 vCPUs (Intel Xeon).", "r²SCAN+rVV10 single point with band energies, 2 runs (7 atoms, 54 k-points): 15 s (bands at 30 k-points) and 21 s (bands at 73 k-points) on 4 vCPUs (Intel Xeon).", "r²SCAN+rVV10+SOC single point with band energies (7 atoms, 32 k-points, bands at 12 k-points): 5 s on 16 vCPUs (AMD EPYC).", "Together these used 9.3 vCPU-minutes."]}}